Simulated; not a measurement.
{"formula": "BiCu3S3", "space_group": "P2_12_12_1", "property": "relaxed structure and ground state", "method": {"name": "r²SCAN", "program": "dft", "spin_orbit_shift_from": {"band gap": "r²SCAN+SOC", "formation energy": "r²SCAN+SOC"}, "in_general": "The crystal is relaxed with density functional theory in a plane-wave PAW code, using r²SCAN, a meta-GGA functional, with spin. DFT starts from a learned potential's guess (PET-MAD or PET-OMat) where that lies near the starting structure, and from the starting structure too where the guess goes far. A few collinear magnetic orders are tried wherever a moment survives, and the relaxation keeps the starting symmetry unless such an order lowers it. All this is at 0 K, for perfectly ordered crystals, without zero-point energy, spin–orbit coupling, a Hubbard U or long-range dispersion forces.", "caveats": ["The edges weren't searched for, so the gap with spin–orbit coupling may be narrower."]}, "values": {"volume_Å3_per_atom": 19.23, "density_g_per_cm3": 6.12, "formation_energy_eV_per_atom": -0.289, "cohesive_energy_eV_per_atom": 3.55, "band_gap_eV": 1.0, "least_direct_gap_eV": 1.14, "formation_energy_with_spin_orbit_eV_per_atom": -0.259, "band_gap_with_spin_orbit_eV": 0.62, "magnetic_order": "none"}, "structure": {"cell": {"a": 6.659, "b": 7.73, "c": 10.46}, "sites": [["Bi", "4a", 0.1232, 0.1961, 0.263], ["Cu", "4a", 0.0256, 0.5599, 0.5417], ["Cu", "4a", 0.0645, 0.1734, 0.5962], ["Cu", "4a", 0.1282, 0.3637, 0.9145], ["S", "4a", 0.0932, 0.8088, 0.4271], ["S", "4a", 0.1019, 0.8271, 0.0585], ["S", "4a", 0.118, 0.5514, 0.7491]], "relaxed_in": "r²SCAN", "starting_structure": "a measured one from the Crystallography Open Database", "before_relaxation": {"space_group": "P2_12_12_1", "cell": {"a": 6.716, "b": 7.723, "c": 10.395}, "sites": [["Bi", "4a", 0.1286, 0.1972, 0.256], ["Cu", "4a", 0.0263, 0.5573, 0.5356], ["Cu", "4a", 0.0784, 0.1904, 0.6047], ["Cu", "4a", 0.1376, 0.3518, 0.9017], ["S", "4a", 0.0862, 0.8214, 0.4305], ["S", "4a", 0.0922, 0.8177, 0.0633], ["S", "4a", 0.1092, 0.5542, 0.7462]]}}, "measured": ["Measured at an unlisted temperature: a = 6.716 Å, b = 7.723 Å and c = 10.395 Å (Kocman and Nuffield, Acta Crystallographica B, 1973; COD 9007578). The relaxed volume is 0.1% smaller. In the measured cell, the relaxed fractional coordinates put every atom within 0.19 Å of its measured place."], "notes_on_the_results": {"notes": ["Relaxed BiCu₃S₃: space group P2_12_12_1, 28 atoms in the primitive cell, 19.23 Å³ per atom, 6.12 g/cm³", "Neighbours: Bi has 3 S (1 at 2.60 and 2 at 2.61 Å) [BiS₃ trigonal pyramid]. Cu1 has 4 S (3 at 2.25 to 2.31 and 1 at 3.07 Å) and 3 Cu (1 at 2.60, 1 at 2.73 and 1 at 3.05 Å) [CuS₄, with angles of 88 to 122°]. Cu2 has 3 S (1 at 2.23, 1 at 2.26 and 1 at 2.29 Å) and 1 Cu at 2.72 Å [CuS₃ trigonal plane]. Cu3 has 3 S (2 at 2.26 and 1 at 2.29 Å) and 3 Cu (1 at 2.60, 1 at 2.72 and 1 at 2.73 Å). S1 has 4 Cu (3 at 2.26 to 2.31 and 1 at 3.07 Å) and 1 Bi at 2.61 Å. S2 and S3 have 3 Cu at 2.23 to 2.29 Å and 1 Bi at 2.60 to 2.61 Å. The shortest Bi–Cu distance is 3.44 Å.", "DFT ends in this structure from the starting structure.", "Formation energy: −0.289 eV per atom, from rhombohedral Bi (space group R-3m), fcc Cu (space group Fm-3m) and orthorhombic S₈ (space group Fddd).", "Magnetism: no moments survive from a start with parallel spins.", "Band gap (r²SCAN): 1.00 eV, indirect, from Γ to a point near k = (0.5, 0.12, 0.5). The least direct gap is 1.14 eV, at a point near k = (0, 0.17, 0). Here k is in the reciprocal axes of the conventional cell.", "Band gap in r²SCAN, with spin–orbit coupling: 0.62 eV, against 1.00 eV without it. The edges weren't searched for, so the gap with it may be narrower. With it the least direct gap is 0.73 eV.", "In r²SCAN the coupling raises the formation energy by 0.030 eV per atom, to −0.259."]}, "run_times": {"this_calculation": ["The learned potential PET-MAD, first guess at the structure, which DFT may not use (28 atoms): 15 s on 4 vCPUs (Intel Xeon).", "r²SCAN single point, 3 runs (28 atoms, 24 k-points): from 24 s to 72 s (spin-polarised) on 4 vCPUs (AMD EPYC), summing to 2.8 min.", "r²SCAN single point, 4 runs (28 atoms): from 25 s (96 k-points) to 61 s (72 k-points) on 16 vCPUs, summing to 2.9 min.", "r²SCAN relaxation, 3 runs (28 atoms): from 19 s (24 k-points, 5 steps) to 91 s (36 k-points, 8 steps) on 16 vCPUs, summing to 2.9 min.", "r²SCAN single point with band energies, 5 runs (28 atoms, 54 k-points): from 19 s (bands at 6 k-points) to 98 s (bands at 69 k-points) on 16 vCPUs, summing to 3.6 min.", "r²SCAN+SOC single point with band energies (28 atoms, 24 k-points, bands at 14 k-points): 1.7 min on 16 vCPUs (Intel Xeon).", "Together these used 3.2 vCPU-hours."]}}